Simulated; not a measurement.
{"formula": "NbN2F5", "space_group": "Imm2", "property": "effective masses", "method": {"name": "r²SCAN+rVV10 without spin–orbit coupling or phonons, as the bare bands' conductivity masses, averaged over each edge's carriers at 300 K", "program": "The DFT code and BoltzTraP2 26.3.1"}, "notes": ["A carrier's mass is the harmonic mean over directions.", "The distance to the next band is the least at one k-point, among the states within 0.1 eV of the edge.", "A density-of-states mass gives the effective density of states at 300 K, and can lie under the conductivity mass where a band isn't parabolic.", "Values are capped at 50 mₑ. A heavier mass is only rough, and the interpolation's noise can make it far too light.", "The remaining notes are on the crystal's structure and ground state.", "The gap of a halide in r²SCAN+rVV10 is typically 25 to 35% too narrow, by our tests."], "caution": "Some of these results are doubtful; see the notes after them.", "structure": {"cell": {"a": 7.185, "b": 8.498, "c": 4.198}, "sites": [["Nb", "2a", 0, 0, 0], ["N", "4c", 0.4239, 0, 0.4026], ["F", "2a", 0, 0, 0.4517], ["F", "8e", 0.1786, 0.152, 0.912]], "relaxed_in": "r²SCAN+rVV10", "starting_structure": "a calculated one from the Alexandria database"}, "values": {"electron_mass_mₑ": 5.1, "electron_masses_by_direction_mₑ": {"along c": 2.1, "along b": 15, "along a": 21}, "electron_density_of_states_mass_mₑ": 12, "effective_density_of_conduction_states_at_300_K_per_cm3": 1.1e+21, "conduction_bottom_at": "Γ", "distance_to_the_next_conduction_band_eV": 0.0, "hole_mass_mₑ": 27, "hole_masses_by_direction_mₑ": {"along b": 19, "along a": 23, "along c": "over 50"}, "hole_density_of_states_mass_mₑ": 20, "effective_density_of_valence_states_at_300_K_per_cm3": 2.3e+21, "valence_top_at": "Γ", "distance_to_the_next_valence_band_eV": 0.05}, "ground_state": {"method": "r²SCAN+rVV10", "program": "dft", "energy_above_hull_meV_per_atom": 61, "magnetic_order": "none"}, "notes_on_the_results": {"notes": ["Holes, whose edge lies at Γ: 19.1 mₑ along b, 23.3 along a and 61 along c, with a harmonic mean of 26.8. Their density-of-states mass, with all bands and valleys, is 20.3 mₑ. At the edge's own wavevector, the next band lies 0.47 eV lower. Among the states within 0.1 eV of the edge, that vertical distance falls to about 0.05 eV."], "on_the_method": {"known_error": "We have no test on bands as narrow as its electrons' and holes', whose masses depend strongly on the functional, and whose real carriers often hop as small polarons."}}, "run_times": {"this_property": ["r²SCAN+rVV10 single point with band energies (8 atoms, 80 k-points, bands at 78 k-points): 11 s on 4 vCPUs (AMD EPYC).", "r²SCAN+rVV10 single point with band energies, 3 runs (8 atoms, 80 k-points): from 8 s to 13 s (both of those: bands at 320 k-points) on 16 vCPUs (AMD EPYC), summing to 31 s.", "BoltzTraP2, band interpolation and Boltzmann transport (8 atoms, 6 bands, 270 irreducible k-points): 7 s on 4 vCPUs (AMD EPYC).", "Together these used 9.5 vCPU-minutes."]}}